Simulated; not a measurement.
{"material": "amorphous Ta₀.₇Mg₀.₃O₂.₀₅ on monolayer WSe₂", "family": "amorphous insulators on monolayer channels", "design": {"channel": "WSe2", "host": "Ta", "guest": "Mg", "share": 0.3, "nitrogen": 0}, "what": "one periodic stack of amorphous Ta₀.₇Mg₀.₃O₂.₀₅ and monolayer WSe₂, with two interfaces", "formula": "Mg12Ta28W12H8O86Se24", "method": "A stack is periodic, with one perfect trigonal prismatic sheet of 12 formula units between the two faces of a film of the insulator. The film was melted and quenched alone by the learned potential PET-MAD, with every mass set to 25 u, and four hydrogens on each face, which extra anions balance (two H₂O in an oxide). Restraints kept it within 21 Å, the anions apart, and each hydrogen on an anion near its face. That potential, with D3's dispersion, laid the sheet on the film and set the stack's height. Then r²SCAN+rVV10 relaxed its atoms for up to about eight steps at Γ, and r²SCAN at one other k-point lined up the sheet and the film's middle by the potentials at their atoms. The insulator's edges are medians over 6 cells of the glass alone, which PET-MAD quenched and r²SCAN relaxed. They are from PBE0 with 1/ε∞ of exact exchange, in one snapshot of PET-MAD's zero-point and 300 K vibrations. The sheet is cut from the 2H crystal, as r²SCAN+rVV10 relaxes that. Its edges are the free sheet's in HSE06, each moved as spin–orbit coupling moves r²SCAN's. The code is our DFT code, but for the crystal, the spin–orbit shifts and the glass's ε∞, which are VASP's.", "check_against_measurements": {"summary": "This method failed its check, against 20 barriers for holes by photoemission on MoS₂ and WS₂ of one or more layers. A change of insulator was 1.31 eV off (root mean square), where 0.5 was allowed and predicting no change gives 1.28. The values were 1.0 eV off, and the worst, one each of TiO₂ and ZnO, 2.5 eV. Three changes of channel on silica were 0.95 eV off, against 0.57. Six conduction edges by internal photoemission were from 0.4 eV too low to 1.4 eV too high. These figures are from before hydrogen was tethered to the anions in the melt. The channel's gap, which the barrier for electrons subtracts, is unchecked, as are the density, the permittivity and the bonds.", "properties": {}}, "caveats": ["The barriers rest on the dipoles of the film's faces, which the potential and the assumed amount of hydrogen set, and the standard errors leave that out. The potential feels no long-range field, and nothing keeps a film unpolarised. So a stack's barriers are for the film's middle, between faces whose own can differ by 2 eV. An insulator that is grown on a sheet may meet it quite differently, and its screening of the sheet's gap isn't included.", "A stack has a gap if r²SCAN gives it over 0.3 eV at its one k-point. The others are averaged in, and the mean is unsound if they are the majority.", "By our own rule, a cell is partly crystallised if its cations' strongest Bragg peak is over half a perfect crystal's. Glassy ones have 0.15 to 0.4 of it, and some lie between.", "The hybrid's gaps of these glasses can miss those of real films by about 2 eV either way. Silica's is 9.9 eV against a measured 8.9 (Afanas'ev and Stesmans, 2000).", "The quick quench leaves defects in some films, such as molecules of water, or silicon with under four anions."], "this_stack": {"electron_barrier_ev": 0.727, "hole_barrier_ev": 3.475, "r2scan_gap_at_one_k_point_ev": 2.085}, "mean_of_all_stacks": {"electron_barrier_ev": 0.788, "hole_barrier_ev": 3.415, "percent_with_a_gap": 100.0}, "partly_crystallised": false, "strongest_bragg_peak_of_the_cations": 0.31, "closest_pair_across_without_hydrogen": {"atoms": "Se–O", "angstrom": 2.96}, "hydrogens_on_no_anion": 0, "oxygens_with_two_or_more_hydrogens": 1, "quench_ps": 13.8, "structure_from_learned_potential": {"lattice_angstrom": [[11.424, 0.0, 0.0], [-5.712, 9.894, 0.0], [0.0, 0.0, 25.411]], "sites_fractional": [["W", 0.1853, 0.7049, 0.0561], ["Se", 0.8526, 0.3715, 0.9913], ["Se", 0.8523, 0.3717, 0.1225], ["W", 0.3518, 0.0387, 0.0556], ["Se", 0.0181, 0.7037, 0.9906], ["Se", 0.0189, 0.7052, 0.1216], ["W", 0.1853, 0.2044, 0.0565], ["Se", 0.8513, 0.8707, 0.9909], ["Se", 0.8522, 0.8715, 0.1217], ["W", 0.3514, 0.5369, 0.057], ["Se", 0.0194, 0.2052, 0.991], ["Se", 0.0191, 0.2046, 0.1221], ["W", 0.519, 0.8718, 0.0563], ["Se", 0.1855, 0.5373, 0.9913], ["Se", 0.1858, 0.5393, 0.1222], ["W", 0.5184, 0.3707, 0.0568], ["Se", 0.1849, 0.038, 0.9904], ["Se", 0.1853, 0.0374, 0.1216], ["W", 0.6857, 0.7038, 0.0569], ["Se", 0.3522, 0.3711, 0.9912], ["Se", 0.3516, 0.3706, 0.1224], ["W", 0.8535, 0.0387, 0.0563], ["Se", 0.5186, 0.7026, 0.9921], ["Se", 0.5186, 0.7051, 0.122], ["W", 0.6862, 0.2058, 0.0568], ["Se", 0.3524, 0.8712, 0.9905], ["Se", 0.3521, 0.8732, 0.1205], ["W", 0.8518, 0.5377, 0.0567], ["Se", 0.5198, 0.2054, 0.9909], ["Se", 0.5182, 0.2035, 0.122], ["W", 0.0185, 0.8712, 0.056], ["Se", 0.6852, 0.5373, 0.9913], ["Se", 0.685, 0.5372, 0.1223], ["W", 0.0191, 0.3714, 0.0569], ["Se", 0.6872, 0.04, 0.9917], ["Se", 0.6864, 0.0382, 0.1211], ["O", 0.3312, 0.3889, 0.7342], ["O", 0.2485, 0.0021, 0.5069], ["O", 0.6227, 0.5214, 0.6173], ["O", 0.1449, 0.7916, 0.3061], ["Ta", 0.1005, 0.9853, 0.6662], ["O", 0.3202, 0.8173, 0.8348], ["O", 0.5801, 0.9932, 0.8009], ["O", 0.3558, 0.4148, 0.6112], ["Mg", 0.2666, 0.2467, 0.3459], ["Mg", 0.4849, 0.7103, 0.4874], ["Ta", 0.6119, 0.1663, 0.7986], ["O", 0.9163, 0.6159, 0.3681], ["Mg", 0.4753, 0.4755, 0.6778], ["Ta", 0.0545, 0.8768, 0.5312], ["O", 0.2609, 0.3597, 0.5234], ["O", 0.4982, 0.5644, 0.3483], ["O", 0.8641, 0.8329, 0.5549], ["O", 0.294, 0.0455, 0.6611], ["O", 0.9989, 0.2385, 0.4605], ["O", 0.3214, 0.8824, 0.7237], ["O", 0.1537, 0.473, 0.2554], ["O", 0.2509, 0.2439, 0.8192], ["O", 0.056, 0.0412, 0.5116], ["O", 0.2985, 0.5837, 0.4481], ["O", 0.8989, 0.2548, 0.2488], ["Ta", 0.5047, 0.9097, 0.2671], ["Ta", 0.2, 0.432, 0.5815], ["O", 0.5172, 0.6663, 0.8505], ["O", 0.0468, 0.5547, 0.4388], ["O", 0.9541, 0.77, 0.4695], ["O", 0.3023, 0.622, 0.562], ["Ta", 0.2389, 0.5094, 0.7236], ["Ta", 0.0875, 0.1885, 0.7739], ["O", 0.1316, 0.6001, 0.718], ["O", 0.023, 0.2677, 0.576], ["O", 0.6276, 0.6085, 0.7243], ["Mg", 0.428, 0.8221, 0.577], ["O", 0.2235, 0.4157, 0.3543], ["Mg", 0.1961, 0.6626, 0.2652], ["O", 0.7996, 0.054, 0.614], ["Ta", 0.3663, 0.6023, 0.3761], ["Ta", 0.4398, 0.0118, 0.6664], ["O", 0.8369, 0.0035, 0.3223], ["O", 0.4164, 0.0669, 0.4001], ["Mg", 0.5538, 0.7741, 0.6928], ["Ta", 0.3477, 0.9566, 0.464], ["Mg", 0.9394, 0.4834, 0.7405], ["O", 0.5264, 0.3133, 0.5345], ["Ta", 0.6074, 0.4745, 0.3444], ["O", 0.1487, 0.087, 0.7337], ["O", 0.57, 0.2196, 0.6317], ["O", 0.1372, 0.8763, 0.7949], ["O", 0.4199, 0.9944, 0.3012], ["O", 0.9396, 0.8342, 0.3465], ["Ta", 0.6339, 0.6536, 0.7956], ["O", 0.9599, 0.8443, 0.2493], ["O", 0.1202, 0.7412, 0.5238], ["O", 0.685, 0.2091, 0.8675], ["Ta", 0.1362, 0.2119, 0.4789], ["O", 0.6718, 0.0595, 0.3945], ["O", 0.2274, 0.2143, 0.4208], ["O", 0.8108, 0.7341, 0.8123], ["Ta", 0.5733, 0.1792, 0.5545], ["O", 0.5747, 0.1216, 0.7177], ["O", 0.196, 0.0484, 0.333], ["O", 0.5274, 0.7672, 0.4125], ["O", 0.0181, 0.6194, 0.7972], ["O", 0.6944, 0.3714, 0.3725], ["O", 0.2165, 0.8408, 0.413], ["Ta", 0.9433, 0.2108, 0.6478], ["O", 0.6012, 0.7985, 0.768], ["Ta", 0.8887, 0.4427, 0.3972], ["O", 0.5605, 0.8912, 0.8918], ["O", 0.3264, 0.6557, 0.7769], ["O", 0.0742, 0.4714, 0.5334], ["O", 0.4452, 0.0036, 0.5849], ["O", 0.6894, 0.5895, 0.4094], ["O", 0.3929, 0.6012, 0.6811], ["O", 0.0843, 0.8768, 0.6033], ["O", 0.8119, 0.5091, 0.689], ["Ta", 0.6828, 0.9143, 0.3771], ["O", 0.7374, 0.573, 0.2915], ["Ta", 0.7492, 0.8834, 0.5853], ["O", 0.966, 0.0474, 0.8118], ["O", 0.6958, 0.7828, 0.6454], ["O", 0.8006, 0.8786, 0.4205], ["Ta", 0.684, 0.3249, 0.6898], ["O", 0.9854, 0.5902, 0.2516], ["Ta", 0.1773, 0.6287, 0.4933], ["O", 0.7552, 0.3254, 0.7644], ["Ta", 0.4852, 0.8055, 0.8253], ["O", 0.0463, 0.0933, 0.6357], ["O", 0.597, 0.8405, 0.5454], ["O", 0.455, 0.3212, 0.3257], ["Mg", 0.9084, 0.298, 0.5104], ["O", 0.5403, 0.5842, 0.5152], ["O", 0.5438, 0.4598, 0.8172], ["O", 0.6555, 0.0414, 0.236], ["O", 0.9604, 0.1627, 0.716], ["Mg", 0.9691, 0.886, 0.7796], ["O", 0.4843, 0.8747, 0.6532], ["O", 0.104, 0.1985, 0.2924], ["Ta", 0.5009, 0.4532, 0.5625], ["O", 0.952, 0.8361, 0.7005], ["Ta", 0.9386, 0.6869, 0.2935], ["O", 0.801, 0.3247, 0.4521], ["O", 0.1101, 0.3729, 0.7723], ["O", 0.3071, 0.6871, 0.3333], ["O", 0.5801, 0.8375, 0.3139], ["O", 0.133, 0.4018, 0.6563], ["O", 0.3695, 0.8137, 0.4948], ["Ta", 0.4128, 0.3144, 0.781], ["O", 0.5283, 0.3363, 0.7163], ["Mg", 0.6178, 0.1916, 0.415], ["O", 0.4508, 0.1712, 0.8033], ["Ta", 0.2704, 0.9442, 0.3468], ["O", 0.8385, 0.2917, 0.6675], ["O", 0.3697, 0.7804, 0.2264], ["Mg", 0.0086, 0.0001, 0.304], ["O", 0.5321, 0.0964, 0.4857], ["Ta", 0.077, 0.3438, 0.3041], ["Mg", 0.7784, 0.6659, 0.6728], ["Ta", 0.2121, 0.7538, 0.7731], ["O", 0.7494, 0.2357, 0.5552], ["Ta", 0.8551, 0.7481, 0.4097], ["O", 0.9489, 0.3622, 0.3495], ["H", 0.9763, 0.8462, 0.2121], ["H", 0.8041, 0.1745, 0.2457], ["H", 0.7961, 0.015, 0.2907], ["H", 0.9012, 0.3265, 0.2278], ["H", 0.6818, 0.1431, 0.8922], ["H", 0.2117, 0.9676, 0.7988], ["H", 0.5679, 0.8327, 0.9175], ["H", 0.9724, 0.6465, 0.822]]}, "structure_after_r2scan": {"lattice_angstrom": [[11.424, 0.0, 0.0], [-5.712, 9.894, 0.0], [0.0, 0.0, 25.411]], "sites_fractional": [["W", 0.2457, 0.7504, 0.0587], ["Se", 0.9114, 0.417, 0.9919], ["Se", 0.9112, 0.415, 0.1234], ["W", 0.4112, 0.0829, 0.058], ["Se", 0.0785, 0.7491, 0.9927], ["Se", 0.0781, 0.7497, 0.1242], ["W", 0.2447, 0.2496, 0.0576], ["Se", 0.9113, 0.9149, 0.9919], ["Se", 0.9117, 0.9175, 0.1232], ["W", 0.4103, 0.5818, 0.0584], ["Se", 0.079, 0.2502, 0.9913], ["Se", 0.078, 0.2496, 0.1233], ["W", 0.578, 0.917, 0.0581], ["Se", 0.2453, 0.5841, 0.9923], ["Se", 0.2434, 0.5815, 0.1236], ["W", 0.5778, 0.4164, 0.0581], ["Se", 0.2444, 0.0825, 0.9921], ["Se", 0.2446, 0.0832, 0.1236], ["W", 0.7452, 0.749, 0.0583], ["Se", 0.4114, 0.4165, 0.9921], ["Se", 0.4108, 0.4155, 0.1239], ["W", 0.9124, 0.0835, 0.0569], ["Se", 0.5782, 0.7482, 0.9936], ["Se", 0.5779, 0.7498, 0.124], ["W", 0.7445, 0.2499, 0.0573], ["Se", 0.4106, 0.9163, 0.9925], ["Se", 0.4131, 0.9186, 0.1242], ["W", 0.9112, 0.5826, 0.0583], ["Se", 0.577, 0.2499, 0.992], ["Se", 0.5784, 0.2495, 0.1236], ["W", 0.0782, 0.916, 0.0579], ["Se", 0.7449, 0.5827, 0.9923], ["Se", 0.7445, 0.5825, 0.1242], ["W", 0.078, 0.416, 0.0574], ["Se", 0.7446, 0.0833, 0.9917], ["Se", 0.747, 0.0843, 0.1223], ["O", 0.3155, 0.3773, 0.7342], ["O", 0.2316, 0.9922, 0.5062], ["O", 0.5974, 0.5055, 0.6163], ["O", 0.1257, 0.7762, 0.3068], ["Ta", 0.0819, 0.969, 0.6654], ["O", 0.3092, 0.8062, 0.8362], ["O", 0.5619, 0.9809, 0.7956], ["O", 0.334, 0.3992, 0.6129], ["Mg", 0.2482, 0.2326, 0.3457], ["Mg", 0.4709, 0.7003, 0.486], ["Ta", 0.6017, 0.1569, 0.7979], ["O", 0.8975, 0.6004, 0.3675], ["Mg", 0.4594, 0.4638, 0.6778], ["Ta", 0.0387, 0.8665, 0.5305], ["O", 0.2515, 0.3503, 0.5246], ["O", 0.4812, 0.5511, 0.3484], ["O", 0.8483, 0.8202, 0.5552], ["O", 0.2765, 0.032, 0.6597], ["O", 0.9875, 0.2312, 0.4614], ["O", 0.306, 0.8731, 0.7242], ["O", 0.131, 0.4566, 0.255], ["O", 0.2365, 0.2276, 0.8184], ["O", 0.0404, 0.0319, 0.5126], ["O", 0.2798, 0.5697, 0.4476], ["O", 0.8793, 0.2313, 0.2486], ["Ta", 0.4841, 0.8974, 0.263], ["Ta", 0.1844, 0.4219, 0.5835], ["O", 0.5088, 0.6617, 0.8518], ["O", 0.0266, 0.5386, 0.44], ["O", 0.9373, 0.7609, 0.469], ["O", 0.2861, 0.6104, 0.5623], ["Ta", 0.2246, 0.5008, 0.7249], ["Ta", 0.0754, 0.1786, 0.7735], ["O", 0.1161, 0.5911, 0.7203], ["O", 0.011, 0.2548, 0.5759], ["O", 0.6126, 0.5958, 0.7252], ["Mg", 0.4132, 0.8097, 0.5772], ["O", 0.205, 0.4026, 0.3538], ["Mg", 0.1754, 0.6479, 0.2632], ["O", 0.7784, 0.042, 0.6137], ["Ta", 0.3477, 0.5881, 0.3751], ["Ta", 0.4242, 0.0015, 0.6656], ["O", 0.8188, 0.9859, 0.3202], ["O", 0.3981, 0.0514, 0.4007], ["Mg", 0.5378, 0.7638, 0.6937], ["Ta", 0.3293, 0.9406, 0.4644], ["Mg", 0.9212, 0.4842, 0.7413], ["O", 0.5055, 0.2987, 0.5335], ["Ta", 0.5908, 0.4604, 0.3439], ["O", 0.1322, 0.0768, 0.7312], ["O", 0.5513, 0.2076, 0.6304], ["O", 0.126, 0.8699, 0.7974], ["O", 0.4024, 0.9813, 0.3003], ["O", 0.9252, 0.8208, 0.3467], ["Ta", 0.6217, 0.6436, 0.7966], ["O", 0.942, 0.8314, 0.2493], ["O", 0.1074, 0.7326, 0.5218], ["O", 0.6748, 0.1914, 0.8659], ["Ta", 0.1236, 0.2035, 0.48], ["O", 0.6558, 0.0464, 0.3928], ["O", 0.2118, 0.2041, 0.4215], ["O", 0.799, 0.7224, 0.8125], ["Ta", 0.5565, 0.1678, 0.5533], ["O", 0.56, 0.1139, 0.7161], ["O", 0.1805, 0.0344, 0.3341], ["O", 0.5072, 0.7546, 0.4108], ["O", 0.0038, 0.6147, 0.7986], ["O", 0.6762, 0.3563, 0.3721], ["O", 0.2012, 0.8243, 0.413], ["Ta", 0.925, 0.1979, 0.6465], ["O", 0.5896, 0.7878, 0.7685], ["Ta", 0.87, 0.4278, 0.3969], ["O", 0.5642, 0.8999, 0.8889], ["O", 0.3139, 0.6476, 0.7768], ["O", 0.0583, 0.4599, 0.5347], ["O", 0.4301, 0.9914, 0.5844], ["O", 0.6711, 0.5721, 0.4097], ["O", 0.3784, 0.5892, 0.6817], ["O", 0.0672, 0.8606, 0.6027], ["O", 0.796, 0.4992, 0.6879], ["Ta", 0.663, 0.8998, 0.3742], ["O", 0.7189, 0.5596, 0.2908], ["Ta", 0.7341, 0.8716, 0.5859], ["O", 0.9517, 0.0368, 0.8103], ["O", 0.6809, 0.7722, 0.6464], ["O", 0.7774, 0.8595, 0.418], ["Ta", 0.6687, 0.3138, 0.6879], ["O", 0.9695, 0.5824, 0.249], ["Ta", 0.1612, 0.6152, 0.493], ["O", 0.7428, 0.3161, 0.7621], ["Ta", 0.4764, 0.7997, 0.8265], ["O", 0.0177, 0.0693, 0.6351], ["O", 0.5816, 0.8258, 0.546], ["O", 0.4374, 0.308, 0.326], ["Mg", 0.8927, 0.2896, 0.5095], ["O", 0.5205, 0.5707, 0.5149], ["O", 0.5272, 0.4493, 0.8177], ["O", 0.6333, 0.0274, 0.2309], ["O", 0.9477, 0.1582, 0.7152], ["Mg", 0.9564, 0.8751, 0.78], ["O", 0.4661, 0.8618, 0.6538], ["O", 0.0881, 0.184, 0.2931], ["Ta", 0.4749, 0.4363, 0.561], ["O", 0.9382, 0.8201, 0.7014], ["Ta", 0.9203, 0.6739, 0.2923], ["O", 0.7818, 0.31, 0.4517], ["O", 0.1007, 0.3636, 0.774], ["O", 0.289, 0.6729, 0.3322], ["O", 0.5607, 0.8276, 0.3109], ["O", 0.1156, 0.3941, 0.657], ["O", 0.3549, 0.7993, 0.4947], ["Ta", 0.3998, 0.3036, 0.7807], ["O", 0.5124, 0.3247, 0.7155], ["Mg", 0.5999, 0.176, 0.4145], ["O", 0.4427, 0.1645, 0.8038], ["Ta", 0.2541, 0.9288, 0.3465], ["O", 0.8183, 0.2779, 0.6639], ["O", 0.3463, 0.7661, 0.2244], ["Mg", 0.9929, 0.9855, 0.3036], ["O", 0.5155, 0.0805, 0.4856], ["Ta", 0.0567, 0.3271, 0.3034], ["Mg", 0.7606, 0.6535, 0.6724], ["Ta", 0.1997, 0.7468, 0.7746], ["O", 0.7335, 0.2273, 0.5544], ["Ta", 0.8368, 0.732, 0.4089], ["O", 0.931, 0.3473, 0.3497], ["H", 0.9588, 0.8356, 0.2118], ["H", 0.7804, 0.1578, 0.2455], ["H", 0.7799, 0.9965, 0.2877], ["H", 0.8954, 0.2962, 0.2209], ["H", 0.6705, 0.1249, 0.8907], ["H", 0.1997, 0.9597, 0.8053], ["H", 0.5821, 0.8509, 0.9158], ["H", 0.9623, 0.643, 0.8249]]}, "definitions": "The barrier for holes is the channel's valence edge less the insulator's, and that for electrons is the insulator's conduction edge less the channel's. By our own rule, the glass's valence edge passes over one filled level for every 20 anions, which in oxides usually puts it 0.2 to 0.7 eV under the highest, and with nitrogen can put it further. Its conduction edge passes over up to as many empty levels that are spread over fewer than ten atoms.", "run_times": ["r²SCAN and HSE06 on the channel in our DFT code, 2 runs (3 to 12 atoms): 24 to 45 s each on 16 vCPUs (AMD EPYC, Intel Xeon).", "melt, quench and vibrations of the glass with PET-MAD, 6 runs (104 atoms): 2,149 to 2,491 s each on 4 vCPUs (AMD EPYC).", "r²SCAN relaxation of the glass in our DFT code, 6 runs (104 atoms): 191 to 600 s each on 16 vCPUs (AMD EPYC, Intel Xeon).", "levels of the glass in our DFT code, once with HSE06 and twice with dielectric-dependent PBE0, 6 runs (104 atoms): 211 to 455 s each on 16 vCPUs (AMD EPYC, Intel Xeon).", "melt and quench of the film with PET-MAD, 16 runs (134 atoms): 938 to 2,247 s each on 4 vCPUs (AMD EPYC, Intel Xeon).", "relaxation of the sheet on the film with PET-MAD and D3, 16 runs (170 atoms): 313 to 1,190 s each on 4 vCPUs (AMD EPYC, Intel Xeon).", "r²SCAN+rVV10 relaxation of the stack in our DFT code, 16 runs (170 atoms): 83 to 154 s each on 16 vCPUs (AMD EPYC)."]}